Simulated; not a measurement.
{"formula": "Mg6TiO8", "space_group": "Fm-3m", "property": "band gap under pressure", "method": {"name": "r²SCAN, from cells of slightly less and more volume with the shape and atoms relaxed, at 0 K", "program": "dft", "known_error": "In our tests of r²SCAN on nine mostly stiff crystals without moments, the gap's dE/d ln V was on average 1.0 eV from the measured one and its dE/dP 7 meV per GPa, though a soft crystal's error per GPa can be many times that."}, "notes": ["The remaining notes are on the crystal's structure and ground state.", "In a wide-gap oxide of Ti, V, Nb, Ta, Mo or W, the gap in r²SCAN is typically 0 to 15% below the measured edge of absorption, by our tests."], "caution": "Some of these results are doubtful; see the notes after them.", "values": {"gap_slope_with_pressure_meV_per_GPa": 4.8, "gap_slope_with_log_volume_eV": -0.71, "least_direct_gap_slope_with_log_volume_eV": -0.41, "hydrostatic_bulk_modulus_GPa": 148}, "structure": {"cell": {"a": 8.427}, "sites": [["Mg", "24d", 0, 0.25, 0.25], ["Ti", "4a", 0, 0, 0], ["O", "8c", 0.25, 0.25, 0.25], ["O", "24e", 0.2319, 0, 0]], "relaxed_in": "r²SCAN", "starting_structure": "a calculated one, made by putting other elements into a structure from the Materials Project or the Crystallography Open Database and relaxing it with the learned potential PET-OMat"}, "ground_state": {"method": "r²SCAN", "program": "dft", "energy_above_hull_meV_per_atom": 32, "band_gap_eV": 4.13, "magnetic_order": "none"}, "notes_on_the_results": {"notes": ["With 2% less and more volume (steps of 0.02 in ln V), and the shape and atoms relaxed, the pressure changes by +3.08 and −2.84 GPa, which is a bulk modulus of 148 GPa.", "The r²SCAN gap changes by +14 meV when squeezed and by −15 meV when stretched, so dE/d ln V is −0.71 eV and dE/dP is 4.8 meV per GPa.", "The least direct gap changes by +8 meV when squeezed and by −9 meV when stretched, so its dE/d ln V is −0.41 eV and its dE/dP is 2.8 meV per GPa.", "A slope of under 1 eV in the volume is within the method's error, so even its sign is unsure."]}, "run_times": {"this_property": ["r²SCAN relaxation in a fixed cell, 3 runs (15 atoms, 7×7×7 k-mesh): from 4 s (1 step) to 7 s (3 steps) on 16 vCPUs (AMD EPYC), summing to 18 s.", "r²SCAN single point with band energies, 3 runs (15 atoms, 4×4×4 k-mesh, bands at 25 k-points): 5 to 6 s each on 4 vCPUs (AMD EPYC), summing to 16 s.", "Together these used 5.9 vCPU-minutes."]}}